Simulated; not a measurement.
{"series": "Loss of F from TaFₙCl₅₋ₙ as a radical, in the gas", "what_changes": "the number of F ligands, n", "about": "These values are gathered from the members' own records, and the series may have further members that aren't given here. A pair of members is compared in the methods that have both. The methods disagree on it if two put it in opposite orders, each by more than any stated margin, and it's otherwise too close to tell if one is within that margin. Signs are counted likewise. A percentage is null where the mean size is within the margin. Agreement between methods doesn't show that they're right.", "quantities": [{"quantity": "the reaction's enthalpy at 298 K, in kJ/mol", "methods_and_checks": ["Single points, in Gaussian bases, on PBE0-D3(BJ) structures, with shared vibrational and spin–orbit terms. CCSD(T) is in a triple-zeta basis, with MP2's correction to quadruple zeta. A member may never have been made. The check that follows covers only the members that are marked as within it. On 30 measured transition metals' bond enthalpies (nearly all to F, Cl or methyl, and none of them to Zr or Hf), ωB97M-V is off by a mean of 18 kJ/mol (4.8%), and passes the marks that were set beforehand."], "members": [{"member": "TaFCl4", "note": "It's within the check.", "ωB97M-V": 507.7, "PBE0-D3(BJ)": 504.3, "r²SCAN-D4": 528.9, "ωB97M(2)": 515.9, "CCSD(T)": 518.7}, {"member": "TaF2Cl3", "note": "It's within the check.", "ωB97M-V": 531.5, "PBE0-D3(BJ)": 525.8, "r²SCAN-D4": 550.9, "ωB97M(2)": 539.6, "CCSD(T)": 543.7}, {"member": "TaF3Cl2", "note": "It's within the check.", "ωB97M-V": 544.2, "PBE0-D3(BJ)": 538.1, "r²SCAN-D4": 561.5, "ωB97M(2)": 551.1, "CCSD(T)": 556.1}, {"member": "TaF4Cl", "note": "It's within the check.", "ωB97M-V": 562.1, "PBE0-D3(BJ)": 554.8, "r²SCAN-D4": 576.4, "ωB97M(2)": 567.0, "CCSD(T)": 573.5}, {"member": "TaF5", "note": "It's within the check.", "ωB97M-V": 573.6, "PBE0-D3(BJ)": 565.1, "r²SCAN-D4": 585.2, "ωB97M(2)": 576.5, "CCSD(T)": 584.2}], "agreement": {"margin": 4.0, "all methods": {"on_each_member's_sign": {"agree": 5, "disagree": 0}, "on_each_pair's_order": {"agree": 10, "disagree": 0}}, "PBE0-D3(BJ) against ωB97M-V": {"on_each_member's_sign": {"agree": 5, "disagree": 0}, "on_each_pair's_order": {"agree": 10, "disagree": 0}, "mean_difference": -6.2, "mean_absolute_difference_as_percent_of_the_mean_size": 1.1, "mean_absolute_difference_in_changes_between_members_as_percent_of_their_mean_size": 7.3}, "r²SCAN-D4 against ωB97M-V": {"on_each_member's_sign": {"agree": 5, "disagree": 0}, "on_each_pair's_order": {"agree": 10, "disagree": 0}, "mean_difference": 16.8, "mean_absolute_difference_as_percent_of_the_mean_size": 3.1, "mean_absolute_difference_in_changes_between_members_as_percent_of_their_mean_size": 15.0}, "ωB97M(2) against ωB97M-V": {"on_each_member's_sign": {"agree": 5, "disagree": 0}, "on_each_pair's_order": {"agree": 10, "disagree": 0}, "mean_difference": 6.2, "mean_absolute_difference_as_percent_of_the_mean_size": 1.1, "mean_absolute_difference_in_changes_between_members_as_percent_of_their_mean_size": 8.5}, "CCSD(T) against ωB97M-V": {"on_each_member's_sign": {"agree": 5, "disagree": 0}, "on_each_pair's_order": {"agree": 10, "disagree": 0}, "mean_difference": 11.4, "mean_absolute_difference_as_percent_of_the_mean_size": 2.1, "mean_absolute_difference_in_changes_between_members_as_percent_of_their_mean_size": 2.5}}}, {"quantity": "the length of the bond that breaks, in Å", "methods_and_checks": ["Relaxed in PBE0-D3(BJ), in the DFT code. On 33 measured gas-phase bond lengths, PBE0-D3(BJ) is off by a mean of 0.009 Å (0.5%), and passes the marks that were set beforehand."], "members": [{"member": "TaFCl4", "PBE0-D3(BJ)": 1.87}, {"member": "TaF2Cl3", "PBE0-D3(BJ)": 1.872}, {"member": "TaF3Cl2", "PBE0-D3(BJ)": 1.872}, {"member": "TaF4Cl", "PBE0-D3(BJ)": 1.872}, {"member": "TaF5", "PBE0-D3(BJ)": 1.873}]}]}